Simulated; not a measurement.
{"formula": "Ca2Mg2CuP3", "space_group": "P6_3/mmc", "property": "lattice thermal conductivity", "of": {"temperature_K": 300}, "method": {"name": "the phonons' Boltzmann equation with three-phonon, four-phonon and isotope scattering, and wave-like tunnelling between branches, on forces from r²SCAN", "program": "The DFT code, phono3py 4.13 and FourPhonon 1.3, with our own scripts for the force constants", "known_error": "In our test of r²SCAN near 300 K on 44 crystals that are bonded in three dimensions, it lay typically 13% above single crystals' measured values and 50% above polycrystals', and one in ten was off by a factor of 2."}, "notes": ["The crystal is taken as perfectly ordered, and any mixing of its elements on one kind of site, as in a solid solution, would usually lower the conductivity, and greatly if their masses differ widely.", "The conductivity is a mean over directions, for the perfect lattice as it is at 0 K, whether or not that survives to this temperature.", "The force constants were fitted to the forces in 54 randomly displaced supercells, with Born charges found by perturbation theory with r²SCAN.", "The strongest bonds set the cubic forces' share, which says little of a loosely held atom.", "The carriers' medians are weighted by the heat that each mode carries, and that of the free path needn't be the product of the other two. These medians follow whichever modes still carry the heat, so more scattering can raise them.", "Branches are counted from the lowest at each wavevector.", "The phonons' mesh has 507 wavevectors, and a listed mode's share of the heat is that of all its equivalent wavevectors together. The modes nearest Γ also stand for the longer waves that the mesh misses, so their shares, and those of the lowest frequencies, depend on the mesh.", "Tunnelling between branches is in the conductivity, and is left out of the shares of the heat and of the medians.", "An element's sites are numbered in the order in which the structure lists them.", "Wavevectors q are in the reciprocal axes of the conventional cell."], "structure": {"cell": {"a": 4.142, "c": 21.77}, "sites": [["Ca", "4e", 0, 0, 0.1615], ["Mg", "4f", "1/3", "2/3", 0.543], ["Cu", "2c", "1/3", "2/3", 0.25], ["P", "2d", "1/3", "2/3", 0.75], ["P", "4f", "1/3", "2/3", 0.0796]], "relaxed_in": "r²SCAN", "starting_structure": "a calculated one, made by putting other elements into a structure from the Materials Project or the Crystallography Open Database and relaxing it with the learned potential PET-OMat"}, "values": {"conductivity_W_per_m_K": 5.3, "conductivity_by_axis_W_per_m_K": {"a": 6.0, "b": 6.0, "c": 3.7}, "isotopically_pure_conductivity_W_per_m_K": 5.4, "conductivity_in_100_nm_grains_W_per_m_K": 3.9, "conductivity_by_axis_within_one_100_nm_grain_W_per_m_K": {"a": 4.6, "b": 4.6, "c": 2.4}, "frequency_below_which_heat_is_carried_in_100_nm_grains_cm-1": {"50%": 103, "90%": 211}, "percent_of_heat_by_the_lowest_three_branches_in_100_nm_grains": 30, "lattice_thermal_diffusivity_mm2_per_s": 2.9, "isochoric_heat_capacity_MJ_per_m3_K": 1.85, "heat_carriers": {"median_free_path_nm": 19, "median_speed_km_per_s": 2.9, "median_lifetime_ps": 7.0, "percent_of_heat_capacity_that_carries_half_the_heat": 1.9}, "frequency_below_which_heat_is_carried_cm-1": {"50%": 87, "90%": 184}, "percent_of_heat_by_frequency_cm-1": {"0 to 50": 26, "50 to 75": 17, "75 to 100": 15, "100 to 125": 15, "125 to 150": 9, "150 to 175": 6, "175 to 200": 3, "200 to 225": 4, "225 to 250": 1, "over 250": 4}, "percent_of_heat_by_branch": {"1": 13, "2": 11, "3": 17, "4": 6, "5": 8, "6": 5, "7 to 48": 40}, "modes_that_carry_the_most_heat": [{"branch": 3, "at": "q = (1/13, 0, 0)", "equivalent_wavevectors": 6, "frequency_cm-1": 49, "speed_km_per_s": 6.6, "lifetime_ps": 21, "percent_of_heat": 5.5}, {"branch": 1, "at": "q = (1/13, 0, 1/3)", "equivalent_wavevectors": 12, "frequency_cm-1": 34, "speed_km_per_s": 3.7, "lifetime_ps": 33, "percent_of_heat": 4.3}, {"branch": 5, "at": "q = (1/13, 0, 1/3)", "equivalent_wavevectors": 12, "frequency_cm-1": 58, "speed_km_per_s": 6.2, "lifetime_ps": 11, "percent_of_heat": 4.0}, {"branch": 3, "at": "q = (0, 0, 1/3)", "equivalent_wavevectors": 2, "frequency_cm-1": 31, "speed_km_per_s": 5.9, "lifetime_ps": 76, "percent_of_heat": 4.0}, {"branch": 2, "at": "q = (1/13, 0, 1/3)", "equivalent_wavevectors": 12, "frequency_cm-1": 36, "speed_km_per_s": 3.9, "lifetime_ps": 21, "percent_of_heat": 3.0}, {"branch": 1, "at": "q = (1/13, 0, 0)", "equivalent_wavevectors": 6, "frequency_cm-1": 29, "speed_km_per_s": 4.0, "lifetime_ps": 22, "percent_of_heat": 2.0}, {"branch": 2, "at": "q = (1/13, 0, 0)", "equivalent_wavevectors": 6, "frequency_cm-1": 29, "speed_km_per_s": 3.9, "lifetime_ps": 22, "percent_of_heat": 2.0}, {"branch": 7, "at": "q = (1/13, 1/13, 0)", "equivalent_wavevectors": 6, "frequency_cm-1": 81, "speed_km_per_s": 5.3, "lifetime_ps": 13, "percent_of_heat": 1.5}], "heat_capacity_weighted_anharmonic_linewidth_percent_of_frequency": 1.3, "cubic_forces_at_classical_thermal_displacements_percent_of_harmonic": 18, "four_phonon_percent_of_heat_carrying_phonons_scattering": 6, "tunnelling_percent_of_conductivity": 4}, "ground_state": {"method": "r²SCAN", "program": "dft", "energy_above_hull_meV_per_atom": 15, "magnetic_order": "none"}, "notes_on_the_results": {"notes": ["The conductivity would be 7% higher without four-phonon scattering, and 1% lower in the relaxation-time approximation.", "Our own correction for the longest sound waves, which phono3py's mesh samples poorly, gives 10% of the conductivity.", "The grains' walls are taken to scatter every phonon. The conductivity in grains includes 0.20 W/(m K) of tunnelling, which was calculated again with the walls' scattering added to the modes' widths. The values by axis within one grain include tunnelling.", "Tunnelling isn't calculated again for the mean values without four-phonon scattering and with one isotope of each element, but is held at 0.20 W/(m K).", "By the fitted force constants, the lowest optical mode at Γ is 56 cm⁻¹, moving the atoms mostly perpendicular to c, with 48% of its kinetic energy on Cu, 28% on Ca and 22% on P (19% on P1); and the lowest mode of the waves that double the cell, at A, is 31 cm⁻¹, moving the atoms mostly perpendicular to c, with 32% of its kinetic energy on P (21% on P2 and 11% on P1), 28% on Ca, 24% on Cu and 16% on Mg. Under 40 cm⁻¹ the fit can be off by tens of cm⁻¹, and can hide a weak instability. A mode can be low because its atoms are heavy, so these shares needn't show which atom is held most loosely.", "A separate calculation of its harmonic spectrum, by frozen waves, found no imaginary mode at its own wavevectors.", "The remaining notes are on the crystal's structure and ground state.", "At its size, the gap in r²SCAN is typically 20 to 40% too narrow, by our tests, and can be under half the real one."]}, "run_times": {"this_property": ["Drawing of randomly displaced supercells: 1 s on 4 vCPUs (AMD EPYC).", "r²SCAN single point, 58 runs: from 10 s (48 atoms, 9 k-points) to 33 s (80 atoms, 12 k-points) on 16 vCPUs (AMD EPYC), summing to 14 min.", "r²SCAN DFPT permittivity and Born charges with their ground state (16 atoms, 98 k-points, 588-point k-mesh for the density and further k-points of its own for the field's response): 96 s on 16 vCPUs (AMD EPYC).", "phono3py and FourPhonon, phonon Boltzmann transport with three-phonon scattering and randomly sampled four-phonon processes, after a fit of force constants to given forces (16 atoms, 507 three-phonon q-points): 4.2 min on 16 vCPUs (AMD EPYC).", "Together these used 5.4 vCPU-hours."]}}